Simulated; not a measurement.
{"formula": "Rb3Pb2NiF9", "space_group": "P-3m1", "property": "altermagnetism and spin splitting", "method": {"name": "r²SCAN+U (U = 2.4 eV on Ni)", "program": "dft", "known_error": "Its classing of a given order agreed with a second analysis for all 137 antiferromagnets in our tests, so it is as sure as the calculated order and structure."}, "notes": ["These values belong to the calculated collinear order, which may well not be the real one, and another order would have others.", "The values leave out spin–orbit coupling.", "The remaining notes are on the crystal's structure and ground state.", "In our tests on five chlorides and bromides, the gap in r²SCAN with a U was up to 1.5 eV too narrow. We have tested no fluoride, whose gap may be several eV too narrow.", "With spin–orbit coupling a gap in r²SCAN+U is usually too narrow, so it needn't be nearer the real one than the gap without.", "r²SCAN+U can choose the wrong magnetic order, or give one to a crystal that really has none."], "caution": "The crystal's structure or ground state is in some doubt; see the notes after the results.", "values": {"is_altermagnet": false, "largest_spin_moment_within_a_sphere_μB": 1.74}, "structure": {"cell": {"a": 6.408, "c": 7.836}, "sites": [["Rb", "1a", 0, 0, 0], ["Rb", "2d", "1/3", "2/3", 0.3377], ["Pb", "2d", "1/3", "2/3", 0.8101], ["Ni", "1b", 0, 0, 0.5], ["F", "3e", 0.5, 0, 0], ["F", "6i", 0.1478, 0.8522, 0.6488]], "relaxed_in": "r²SCAN+U (U = 2.4 eV on Ni)", "starting_structure": "a calculated one from the Alexandria database"}, "ground_state": {"method": "r²SCAN+U", "program": "dft", "energy_above_hull_meV_per_atom": 42, "magnetic_order": "antiferromagnetic"}, "notes_on_the_results": {"notes": ["In the calculated order, spins are opposed in 2/3 of the Ni–Ni pairs at 6.41 Å and in none at 7.84 Å. The real crystal's pattern can be another.", "It isn't an altermagnet, since a translation takes one spin's atoms to the other's, which makes the two spins' bands the same at every k-point. None of the orders that were searched is one.", "The remaining notes are on the crystal's structure and ground state.", "The ground state's band edges weren't searched for again with spin–orbit coupling, so its gap with that may be too wide."]}}